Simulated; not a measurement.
{"formula": "ZrSi2", "space_group": "Cmmm", "property": "orbital make-up of the electronic states", "method": {"name": "r²SCAN, with Löwdin's projections of the states", "program": "our DFT code", "known_error": "In our tests on 61 crystals, our DFT code and VASP agreed within 0.05 eV on a centre and 1 point on a share nine times in ten, but another choice of orbitals often changes a share by 10 to 60% of itself, and typically moves a centre by 0.1 eV, or by 0.3 for an early metal's d and 0.7 for a metal's p."}, "notes": ["Our DFT code projects the states on free atoms' orbitals, made orthogonal by Löwdin's method, and our own script averages over energy, so counts and shares are approximate.", "A shell's centre is the mean energy of the middle 80% of its filled states, over all its element's atoms, and its marks are the means around their 10% and 90% points. Its count includes its share of the bonds, so a formally empty shell has one too.", "Energies are from the Fermi level, and states are counted down to −17 eV. A shell may have gaps between its marks, so its centre is a mean and needn't be a level. Weight in a distant band can pull a mark far out, and the centre too.", "Densities of states are of both spins, and are converged to about 5%, except beside narrow peaks and in dips. Those at the Fermi level are averaged over about 0.1 eV, so beside a steep edge they take in its tail.", "The rest of the states lies in shells that aren't named, such as most elements' outer s, or in no orbital, as between the atoms. Most metals' empty p shells aren't projected on, so their neighbours' counts and shares take in part of that weight."], "values": {"filled_shells": {"Zr 4d": {"electrons_per_atom": 3.3, "centre_eV": -3.14, "lower_mark_eV": -7.6, "upper_mark_eV": -1.0}, "Si 3p": {"electrons_per_atom": 2.8, "centre_eV": -4.02, "lower_mark_eV": -8.7, "upper_mark_eV": -1.5}}, "states_at_the_fermi_level_per_eV_per_atom": 0.28, "mean_states_per_eV_per_atom_in_ranges_from_the_fermi_level": {"−1.5 to 0 eV": 0.27, "−0.3 to 0 eV": 0.15, "0 to 0.3 eV": 0.46, "0 to 1.5 eV": 0.51}, "shares_at_the_fermi_level_percent": {"Zr 4d": 56, "Si 3p": 32, "the rest": 12}, "states_at_the_fermi_level_per_eV_per_atom_of_its_element": {"Zr 4d": 0.48, "Si 3p": 0.13}}, "structure": {"cell": {"a": 3.641, "b": 15.275, "c": 3.66}, "sites": [["Zr", "4i", 0, 0.3546, 0], ["Si", "2a", 0, 0, 0], ["Si", "2c", 0.5, 0, 0.5], ["Si", "4j", 0, 0.1994, 0.5]], "relaxed_in": "r²SCAN", "starting_structure": "a calculated one from the Alexandria database"}, "ground_state": {"method": "r²SCAN", "program": "our DFT code", "energy_above_hull_meV_per_atom": 102, "magnetic_order": "none"}, "notes_on_the_results": {"notes": ["Within 1.5 eV of the Fermi level the density of states, per eV and atom and averaged over about 0.1 eV, is highest (0.66) at +1.45 eV. Within 1.5 eV of the Fermi level it is lowest (0.12) at −0.25 eV.", "The remaining notes are on the crystal's structure and ground state.", "The crystal lies 102 meV per atom above another structure of this formula, a measured one (COD 1532424) in space group Cmcm."]}, "run_times": {"this_property": ["Our DFT code, r²SCAN single point with density of states (6 atoms, 10×10×10 k-mesh, 6,498-point k-mesh for the density of states): 18 s on 16 vCPUs (AMD EPYC)."]}}